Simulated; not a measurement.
{"formula": "Ca3Sn13", "space_group": "Amm2", "property": "orbital make-up of the electronic states", "method": {"name": "r²SCAN, with Löwdin's projections of the states", "program": "our DFT code", "known_error": "In our tests on 61 crystals, our DFT code and VASP agreed within 0.05 eV on a centre and 1 point on a share nine times in ten, but another choice of orbitals often changes a share by 10 to 60% of itself, and typically moves a centre by 0.1 eV, or by 0.3 for an early metal's d and 0.7 for a metal's p."}, "notes": ["Our DFT code projects the states on free atoms' orbitals, made orthogonal by Löwdin's method, and our own script averages over energy, so counts and shares are approximate.", "A shell's centre is the mean energy of the middle 80% of its filled states, over all its element's atoms, and its marks are the means around their 10% and 90% points. Its count includes its share of the bonds, so a formally empty shell has one too.", "Energies are from the Fermi level, and states are counted down to −17 eV. A shell may have gaps between its marks, so its centre is a mean and needn't be a level. Weight in a distant band can pull a mark far out, and the centre too.", "Densities of states are of both spins, and are converged to about 5%, except beside narrow peaks and in dips. Those at the Fermi level are averaged over about 0.1 eV, so beside a steep edge they take in its tail.", "The rest of the states lies in shells that aren't named, such as most elements' outer s, or in no orbital, as between the atoms. Most metals' empty p shells aren't projected on, so their neighbours' counts and shares take in part of that weight.", "The empty d shell of Ca is projected on for the shares, and not for the counts.", "The d shell of Ca is wide enough to take in part of the neighbours' states, so its weight at the Fermi level can be too high.", "These states are calculated without spin–orbit coupling, which would split Sn 5p.", "The remaining notes are on the crystal's structure and ground state.", "r²SCAN puts grey tin, the reference for Sn, about 0.1 eV per atom too far below white tin, the metal (against the real difference in Mehl et al., arXiv:2010.07168). So a metal's formation energy can be about 0.1 eV too high for each Sn atom, as our fit to measured intermetallics also finds, with a wide scatter. That changes its energy above the hull only where elemental Sn is a competing phase."], "caution": "The crystal's structure or ground state is in some doubt; see the notes after the results.", "values": {"filled_shells": {"Sn 5s": {"electrons_per_atom": 1.7, "centre_eV": -6.77, "lower_mark_eV": -9.9, "upper_mark_eV": -2.0}, "Sn 5p": {"electrons_per_atom": 2.6, "centre_eV": -2.99, "lower_mark_eV": -7.9, "upper_mark_eV": -0.6}}, "states_at_the_fermi_level_per_eV_per_atom": 0.4, "mean_states_per_eV_per_atom_in_ranges_from_the_fermi_level": {"−1.5 to 0 eV": 0.48, "−0.3 to 0 eV": 0.48, "0 to 0.3 eV": 0.44, "0 to 1.5 eV": 0.5}, "shares_at_the_fermi_level_percent": {"Sn 5p": 69, "Sn 5s": 14, "Ca 3d": 12, "the rest": 4}, "states_at_the_fermi_level_per_eV_per_atom_of_its_element": {"Ca 3d": 0.26, "Sn 5s": 0.069, "Sn 5p": 0.34}}, "structure": {"cell": {"a": 11.269, "b": 6.716, "c": 11.631}, "sites": [["Ca", "2a", 0, 0, 0], ["Ca", "4c", 0.2371, 0, 0.3384], ["Sn", "2a", 0, 0, 0.5194], ["Sn", "2b", 0.5, 0, 0.1184], ["Sn", "2b", 0.5, 0, 0.5458], ["Sn", "4c", 0.2492, 0, 0.8303], ["Sn", "4d", 0, 0.2302, 0.7441], ["Sn", "4e", 0.5, 0.2243, 0.8322], ["Sn", "8f", 0.2507, 0.2396, 0.5928]], "relaxed_in": "r²SCAN", "starting_structure": "a calculated one from the Alexandria database"}, "ground_state": {"method": "r²SCAN", "program": "our DFT code", "energy_above_hull_meV_per_atom": 126, "magnetic_order": "none"}, "notes_on_the_results": {"notes": ["Within 1.5 eV of the Fermi level the density of states, per eV and atom and averaged over about 0.1 eV, is highest (0.57) at +1.05 eV. Within 1.5 eV of the Fermi level it is lowest (0.38) at +0.10 eV.", "The remaining notes are on the crystal's structure and ground state.", "The crystal's relaxation moved far from the starting structure."]}, "run_times": {"this_property": ["Our DFT code, r²SCAN single point with density of states, 2 runs (16 atoms, 144 k-points, 864-point k-mesh for the density of states): 80 s to 3.7 min each on 16 vCPUs.", "Of these, the runs added for the analysis of the shells (methods run: r²SCAN) used 59 vCPU-minutes.", "Of these, the runs added for the analysis of the Fermi level (methods run: r²SCAN) used 21 vCPU-minutes.", "A calculation may also rest on runs that weren't added for it."]}}